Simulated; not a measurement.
{"formula": "Mg2Cu6Al5", "space_group": "Pm-3", "property": "optical response and colour of a metal", "method": {"name": "r²SCAN", "program": "dft", "known_error": "In our tests on 21 metals, its reflectance near 633 nm missed the measured one by 4 percentage points in the median, but by 19 to 28 in copper, TiN and AuAl₂, and in an earlier test by 38 in VN."}, "notes": ["The spectrum is that of independent particles, without local fields or spin–orbit coupling. The free electrons' damping isn't calculated, but taken as 0.1 eV. The transitions between bands are smeared by 0.1 eV, and their lifetimes, which would smooth peaks and dips, are left out.", "A reflectance is a flat surface's at normal incidence, and the colour is that of its mirror reflection in daylight. They and ε are means over polarisations. The film is free-standing and has that mean ε, and the sunlight is AM1.5G. The sphere is far smaller than the wavelength, and a value for a range is a mean over photon energy. The dip is the lowest clear local minimum from 390 to 750 nm, and its place is only rough.", "r²SCAN puts the filled d bands of Cu too high, so any transitions from them begin too low, in a true metal by some tenths of an eV.", "The lowest plasmon is taken as the first energy at which ε₁ rises through zero with an ε₂ under 2, or under 5 if that zero is sharp. The strongest peak of energy loss can lie far higher. Over 8 eV ε₁ often grazes zero, so the plasmon can be many eV wide, and another zero could have counted. Its energy hasn't been tested against measurement."], "structure": {"cell": {"a": 8.194}, "sites": [["Mg", "6f", 0.3208, 0, 0.5], ["Cu", "6e", 0.2274, 0, 0], ["Cu", "12k", 0.5, 0.2452, 0.3348], ["Al", "1b", 0.5, 0.5, 0.5], ["Al", "6g", 0.1666, 0.5, 0], ["Al", "8i", 0.2179, 0.2179, 0.2179]], "relaxed_in": "r²SCAN", "starting_structure": "a calculated one from the Materials Project"}, "values": {"unscreened_plasma_energy_of_free_electrons_eV": 4.25, "lowest_plasmon_eV": 15.95, "interband_onset_eV": null, "reflectance_percent": {"450 nm": 69, "550 nm": 64, "633 nm": 59, "650 nm": 59}, "permittivity_at_633_nm": {"ε1": 0.29, "ε2": 28}, "dip_in_reflectance": {"wavelength_nm": 650, "reflectance_percent": 59}, "interband_ε2": {"0.5 eV": 87, "0.75 eV": 58, "1 eV": 47, "1.25 eV": 38, "1.5 eV": 28, "2 eV": 28, "3 eV": 16, "5 eV": 5.4}, "colour_CIELAB": {"L*": 84, "a*": -3, "b*": -5, "C*": 5}, "sunlight_absorbed_by_an_opaque_piece_percent": 33, "daylight_through_a_10_nm_film_percent": 13, "absorption_of_a_small_sphere_in_water_um2_per_um3": {"400 to 700 nm": 9.6, "700 to 1350 nm": 4.2}, "mean_interband_ε2_from_800_to_2500_nm": 48}, "ground_state": {"method": "r²SCAN", "program": "dft", "energy_above_hull_meV_per_atom": 0, "magnetic_order": "none"}, "notes_on_the_results": {"notes": ["The mean ε₁ first rises through zero at 1.94 eV, but with an ε₂ of 27 that is too damped to count as a plasmon. The lowest zero that is sharp, or has little loss, is the plasmon at 15.95 eV.", "Up to 8 eV, the mean ε₂ of the transitions between bands has a local peak of 33 at 2.2 eV. It is already over 1 at 0.3 eV, the lowest energy that is looked at, so no onset is given. A clear window, in which it stays under 1 just above the plasmon, is looked for only where the plasmon lies under 5 eV.", "The absorption of a small sphere of it in water has no strong, clear peak between 0.5 and 5 eV, but rises to 91 μm² per μm³ by 5 eV. The sphere's plasmon needs ε₁ near −3.5 and a small ε₂."]}, "run_times": {"this_property": ["r²SCAN single point with independent-particle optics (39 atoms, 108 k-points, 169 empty bands, k·p interpolation between the k-points): 31 min on 16 vCPUs (AMD EPYC)."]}}